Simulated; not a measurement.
{"formula": "RbNa2GaI4", "space_group": "P2/m", "property": "relaxed structure and formation energy", "method": {"name": "r²SCAN+rVV10", "program": "our DFT code"}, "notes": ["A learned potential took the relaxation's first steps, and DFT finished it. No distortion of lower symmetry was looked for, except any that an order of spins or orbitals brings, so the crystal may be unstable against one.", "The values with spin–orbit coupling rest on a further run, with no atom moved. All the others leave it out. In our tests on six compounds, our DFT code and VASP differed by 0.01 eV per atom on average in the coupling's effect on the formation energy.", "The hull is built from a list of measured and predicted phases of these elements, in the same method. Most of those were relaxed by a learned potential and then loosely by DFT, which in a few left the potential's cell as it was.", "A label such as Na1 counts that element's sites, in the structure's order.", "The formation energy is relative to bcc Rb, bcc Na, α-Ga and solid I₂.", "Our list of phases has no other structure of this formula, so none was compared.", "The gap of a halide in r²SCAN+rVV10 is typically 25 to 35% too narrow, by our tests."], "values": {"formation_energy_eV_per_atom": -1.203, "energy_above_hull_meV_per_atom": 79, "cohesive_energy_eV_per_atom": 2.7, "band_gap_eV": 3.21, "gap_is_direct": false, "least_direct_gap_eV": 3.32, "density_g_per_cm3": 3.96, "volume_Å3_per_atom": 37.18, "magnetic_order": "none", "formation_energy_with_spin_orbit_eV_per_atom": -1.189, "band_gap_with_spin_orbit_eV": 3.11, "least_direct_gap_with_spin_orbit_eV": 3.21, "dimensions_of_bonding": 3, "is_polar": false, "nearest_neighbours_Å": {"Na–I": 3.17, "Ga–I": 3.38, "Rb–I": 3.5}, "neighbours": {"Rb": "6 I (2 at 3.50 and 4 at 3.51 Å) [RbI₆ octahedron, angles 83 to 97°]", "Na1": "6 I (2 at 3.30 and 4 at 3.31 Å) [NaI₆ octahedron, angles 85 to 95°]", "Na2": "6 I at 3.17 Å [NaI₆ octahedron, angles 85 to 95°]", "Ga": "6 I (4 at 3.38 and 2 at 3.39 Å) [GaI₆ octahedron, angles 83 to 97°]", "I1": "3 Na (1 at 3.17 and 2 at 3.31 Å), 2 Ga at 3.38 Å and 1 Rb at 3.50 Å", "I2": "3 Na (2 at 3.17 and 1 at 3.30 Å), 1 Ga at 3.39 Å and 2 Rb at 3.51 Å"}, "lowest_mixture_of_other_formulas": [{"formula": "NaI", "space_group": "Fm-3m", "share_of_atoms": 0.5, "formation_energy_eV_per_atom": -1.472, "structure_is_from": "the Materials Project"}, {"formula": "RbGaI3", "space_group": "P2_1/c", "share_of_atoms": 0.312, "formation_energy_eV_per_atom": -1.062, "structure_is_from": "Alexandria"}, {"formula": "RbI", "space_group": "Fm-3m", "share_of_atoms": 0.125, "formation_energy_eV_per_atom": -1.71, "structure_is_from": "the Materials Project"}, {"formula": "Ga", "share_of_atoms": 0.062}], "energy_above_that_mixture_meV_per_atom": 79}, "structure": {"cell": {"a": 8.121, "b": 4.673, "c": 8.285, "beta": 108.92}, "sites": [["Rb", "1a", 0, 0, 0], ["Na", "1f", 0, 0.5, 0.5], ["Na", "1g", 0.5, 0, 0.5], ["Ga", "1e", 0.5, 0.5, 0], ["I", "2m", 0.2574, 0, 0.7326], ["I", "2n", 0.272, 0.5, 0.2777]], "relaxed_in": "r²SCAN+rVV10", "before_relaxation": {"source": "a calculated one from the Alexandria database", "space_group": "P2/m", "cell": {"a": 8.312, "b": 4.776, "c": 8.406, "beta": 109.06}, "sites": [["Rb", "1a", 0, 0, 0], ["Na", "1f", 0, 0.5, 0.5], ["Na", "1g", 0.5, 0, 0.5], ["Ga", "1e", 0.5, 0.5, 0], ["I", "2m", 0.2578, 0, 0.7335], ["I", "2n", 0.2729, 0.5, 0.2764]]}}, "notes_on_the_results": {"notes": ["Through its 6 I, Na1 shares edges with 6 Na and 2 Ga, and corners with 6 Ga. Through its 6 I, Na2 shares edges with 6 Na and 4 Ga. Through its 6 I, Ga shares edges with 6 Na and 2 Ga, and corners with 6 Na. That count leaves out Rb.", "No moments survive from a start with parallel spins.", "The band gap is indirect, from a point near k = (0.21, 0.07, 0.43) to the zone-boundary point k = (0.5, 0, 0). The least direct gap lies at the zone-boundary point k = (0, 0, 0.5). Here k is in the reciprocal axes of the conventional cell."], "on_the_method": {"known_error": "On compounds with a large volume per atom in our tests, it missed measured formation enthalpies by 0.06 eV per atom and volumes by 1.7% on average. Its competing phases and elements may have used any of our builds. Put on one zero, their energies agreed within 0.13 meV per atom in nine of ten, but about one magnetic run in fifty ended in another state."}}, "run_times": {"relaxation_and_ground_state": ["The learned potential PET-MAD, first guess at the structure, which DFT may not use (8 atoms): 11 s on 4 vCPUs (AMD EPYC).", "Our DFT code, r²SCAN+rVV10 single point, 2 runs (8 atoms): 10 s (24 k-points) and 23 s (32 k-points, spin-polarised) on 4 vCPUs (Intel Xeon).", "Our DFT code, r²SCAN+rVV10 relaxation (8 atoms, 32 k-points, 5 steps): 27 s on 4 vCPUs (Intel Xeon).", "Our DFT code, r²SCAN+rVV10 relaxation (8 atoms, 120 k-points, 2 steps): 12 s on 16 vCPUs (Intel Xeon).", "Our DFT code, r²SCAN+rVV10 single point with band energies (8 atoms, 32 k-points, bands at 90 k-points): 12 s on 16 vCPUs (Intel Xeon).", "Our DFT code, r²SCAN+rVV10 single point with band energies (8 atoms, 32 k-points, bands at 36 k-points): 20 s on 4 vCPUs (Intel Xeon).", "Our DFT code, r²SCAN+rVV10+SOC single point with band energies (8 atoms, 24 k-points, bands at 12 k-points): 10 s on 16 vCPUs (Intel Xeon).", "Together these used 15 vCPU-minutes."]}}